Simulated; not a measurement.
{"formula": "HfCrGe", "space_group": "Pnma", "property": "plasma frequency and Fermi velocity", "method": {"name": "r²SCAN", "program": "The DFT code and BoltzTraP2 26.3.1", "known_error": "In our tests on 28 metals, its plasma frequencies missed the measured ones by 13% in the median and were mostly too high, most of all in the magnets Fe and FeSn, at 1.7 and 2.6 times the measured."}, "notes": ["BoltzTraP2 interpolated the bands from 450 irreducible k-points. The sums over the Fermi surface are at 300 K, without spin–orbit coupling. The plasma frequency is Drude's, unscreened. All electrons are taken to have one mean free path λ, which isn't calculated. Correlations that make electrons heavier are left out.", "These are the figures of the magnetic order that is given, and can change much with that order.", "The remaining notes are on the crystal's structure and ground state.", "r²SCAN puts the magnetic metals Cr, Fe and Co too low in energy beside many of their compounds, so one that has been made can seem unstable, most of all where that element is among its competing phases.", "r²SCAN can give a metal moments that are too large, or that the real one lacks, and can choose the wrong order.", "r²SCAN's large moments on Cr made several metals' volumes over 5% too large in our tests."], "caution": "The crystal's structure or ground state is in some doubt; see the notes after the results.", "structure": {"cell": {"a": 6.71, "b": 3.737, "c": 7.973}, "sites": [["Hf", "4c", 0.036, 0.25, 0.1695], ["Cr", "4c", 0.1304, 0.25, 0.5581], ["Ge", "4c", 0.2587, 0.25, 0.8621]], "relaxed_in": "r²SCAN", "starting_structure": "a calculated one from the Alexandria database"}, "values": {"plasma_frequency_eV": 2.81, "rms_fermi_velocity_1e5_m_per_s": 2.99, "resistivity_times_mean_free_path_1e-16_ohm_m2": 20.4, "lowest_plasma_frequency_eV": 1.42, "highest_plasma_frequency_eV": 4.43, "resistivity_times_mean_free_path_along_best_axis_1e-16_ohm_m2": 8.74, "resistivity_times_mean_free_path_along_worst_axis_1e-16_ohm_m2": 64.3}, "ground_state": {"method": "r²SCAN", "program": "dft", "energy_above_hull_meV_per_atom": 12, "magnetic_order": "antiferromagnetic"}, "notes_on_the_results": {"notes": ["The plasma frequency is 4.43 eV along b, 1.46 along c and 1.42 along a, with a root mean square of 2.81. On their own k-mesh, these sums have 0.56 states per eV and atom at the Fermi level.", "The resistivity times λ is 8.74 × 10⁻¹⁶ Ω m² along b, 58.1 along c and 64.3 along a, with a harmonic mean of 20.4.", "The remaining notes are on the crystal's structure and ground state.", "The crystal lies 12 meV per atom above another structure of this formula, one from our own calculations in space group I4/mmm."]}, "run_times": {"this_property": ["r²SCAN single point with band energies, 5 runs (12 atoms, 440 k-points, spin-polarised): from 36 s (bands at 184 k-points) to 2.5 min (bands at 320 k-points) on 16 vCPUs, summing to 7.6 min.", "BoltzTraP2, band interpolation and Boltzmann transport, 3 runs (12 atoms, 12 bands): from 3 s (75 irreducible k-points) to 4 s (450 irreducible k-points) on 4 vCPUs (AMD EPYC), summing to 10 s.", "Together these used 2.0 vCPU-hours."]}}